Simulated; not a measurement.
{"formula": "(NH4)3Al2(PO4)3", "space_group": "C2/c", "property": "orbital make-up of the electronic states", "method": {"name": "r²SCAN, with Löwdin's projections of the states", "program": "our DFT code", "known_error": "In our tests on 61 crystals, our DFT code and VASP agreed within 0.05 eV on a centre and 1 point on a share nine times in ten, but another choice of orbitals often changes a share by 10 to 60% of itself, and typically moves a centre by 0.1 eV, or by 0.3 for an early metal's d and 0.7 for a metal's p."}, "notes": ["Our DFT code projects the states on free atoms' orbitals, made orthogonal by Löwdin's method, and our own script averages over energy, so counts and shares are approximate.", "A shell's centre is the mean energy of the middle 80% of its filled states, over all its element's atoms, and its marks are the means around their 10% and 90% points. Its count includes its share of the bonds, so a formally empty shell has one too.", "What a shell has below the lowest energy that is counted, as in the 2s bands of N, O and F, is left out, so its count can be short.", "Energies are from the valence-band top, and states are counted down to −12 eV. A shell may have gaps between its marks, so its centre is a mean and needn't be a level. Weight in a distant band can pull a mark far out, and the centre too.", "The shares of the highest filled and the lowest empty state are means over any states that are degenerate with them. Those within 0.3 eV can differ, since a flatter band nearby can outweigh that state.", "The remaining notes are on the crystal's structure and ground state.", "The gap in r²SCAN is typically 20 to 30% too narrow, by our tests."], "caution": "Some of these results are doubtful; see the notes after them.", "structure": {"cell": {"a": 13.254, "b": 10.135, "c": 8.917, "beta": 110.62}, "sites": [["N", "4e", 0, 0.1087, 0.25], ["N", "8f", 0.1112, 0.2023, 0.9584], ["H", "8f", 0.0321, 0.1704, 0.9328], ["H", "8f", 0.0414, 0.0453, 0.1985], ["H", "8f", 0.0533, 0.1666, 0.3343], ["H", "8f", 0.1116, 0.2566, 0.8609], ["H", "8f", 0.1372, 0.2626, 0.0571], ["H", "8f", 0.1606, 0.1206, 0.9746], ["Al", "8f", 0.1668, 0.4234, 0.5799], ["P", "4e", 0, 0.5069, 0.25], ["P", "8f", 0.2079, 0.1214, 0.658], ["O", "8f", 0.0562, 0.4156, 0.3934], ["O", "8f", 0.0784, 0.402, 0.7069], ["O", "8f", 0.0921, 0.0921, 0.6417], ["O", "8f", 0.2122, 0.4208, 0.1758], ["O", "8f", 0.2298, 0.2701, 0.6531], ["O", "8f", 0.2326, 0.0478, 0.5243]], "relaxed_in": "r²SCAN", "starting_structure": "a measured one from the Crystallography Open Database"}, "values": {"filled_shells": {"N 2p": {"electrons_per_atom": 4.2, "centre_eV": -7.1, "lower_mark_eV": -7.6, "upper_mark_eV": -4.8}, "H 1s": {"electrons_per_atom": 0.5, "centre_eV": -7.2, "lower_mark_eV": -7.7, "upper_mark_eV": -6.5}, "Al 3p": {"electrons_per_atom": 0.7, "centre_eV": -5.02, "lower_mark_eV": -8.0, "upper_mark_eV": -2.1}, "P 3p": {"electrons_per_atom": 1.1, "centre_eV": -4.99, "lower_mark_eV": -6.8, "upper_mark_eV": -2.5}, "O 2p": {"electrons_per_atom": 5.1, "centre_eV": -2.66, "lower_mark_eV": -6.6, "upper_mark_eV": -0.4}}, "shares_within_0.3_eV_of_the_valence_band_top_percent": {"O 2p": 97, "N 2p": 1, "the rest": 1}, "shares_within_0.3_eV_of_the_conduction_band_bottom_percent": {"H 1s": 35, "Al 3p": 2, "O 2p": 2, "the rest": 61}, "shares_of_the_highest_filled_state_percent": {"O 2p": 98, "the rest": 1}, "shares_of_the_lowest_empty_state_percent": {"H 1s": 36, "the rest": 64}}, "ground_state": {"method": "r²SCAN", "program": "our DFT code", "energy_above_hull_meV_per_atom": 0, "magnetic_order": "none"}, "notes_on_the_results": {"notes": ["The rest of the states lies in shells that aren't named, such as most elements' outer s, or in no orbital, as between the atoms. At the conduction-band bottom it is so large that the named shells are a poor description."]}, "run_times": {"this_property": ["Our DFT code, r²SCAN single point with density of states (64 atoms, 48 k-points, 7×7×7 k-mesh for the density of states): 97 s on 16 vCPUs (AMD EPYC)."]}}